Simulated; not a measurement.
{"formula": "NbO2", "space_group": "I4_1/amd", "property": "surface energy and work function", "of": {"face": "(1 0 3)", "termination": "NbO, with O at 0.61 Å beneath it as cut"}, "method": {"name": "r²SCAN on a slab", "program": "dft", "known_error": "In our r²SCAN tests, work functions were 0.2 eV too low on average and up to 0.7 (37 faces of 16 crystals), and five elements' mean surface energies within 21% of measurement; compounds' are untested."}, "notes": ["The surface stress is rough: in our test on one face of a metal, it went from 0.8 to 1.9 N/m with the mesh and the thickness.", "The cut breaks 13.4 Nb–O (2.01 to 2.15 Å) bonds per nm², for the two new faces together.", "The slab is bare and stoichiometric. A learned potential (PET-OMat) chose its cut and starting positions, from which r²SCAN relaxed it. A reconstruction may have been missed, and no other thickness was tried."], "caution": "Some of these results are doubtful; see the notes after them.", "structure": {"origin_choice": 2, "cell": {"a": 4.015, "c": 8.799}, "sites": [["Nb", "4a", 0, 0.75, 0.125], ["O", "8e", 0, 0.25, 0.1191]], "relaxed_in": "r²SCAN", "starting_structure": "a calculated one from the Alexandria database", "slab": {"atoms": 30, "thickness_A": 11.8, "surface_cell": {"a": 4.02, "b": 7.72, "gamma": 105.1}}}, "values": {"surface_energy_J_per_m2": 1.17, "work_function_eV": 2.79, "tensile_surface_stress_averaged_over_directions_N_per_m": -0.9, "outer_atoms_move_out_from_slab_middle_A": {"O": 0.37, "Nb": -0.14}}, "ground_state": {"method": "r²SCAN", "program": "dft", "energy_above_hull_meV_per_atom": 72, "magnetic_order": "none"}, "notes_on_the_results": {"notes": ["The final run leaves forces of up to 0.26 eV/Å, so the slab isn't fully relaxed.", "The remaining notes are on the crystal's structure and ground state.", "The crystal lies 72 meV per atom above another structure of this formula, one from the Materials Project in space group I4_1/a."]}, "run_times": {"this_property": ["The learned potential PET-OMat, first guess at the structure, which DFT may not use (6 atoms): 12 s on 4 vCPUs (AMD EPYC).", "The learned potential PET-OMat, screening and relaxations of candidate slabs, 3 runs (at most 112 atoms): from 41 s (1 face) to 4.9 min (12 faces) on 16 vCPUs (AMD EPYC), summing to 6.3 min.", "r²SCAN relaxation in a fixed cell, 3 runs (cell with vacuum): from 32 s (24 atoms, 81 k-points, 7 steps) to 87 s (30 atoms, 45 k-points, 9 steps) on 16 vCPUs (Intel Xeon), summing to 3.0 min.", "r²SCAN single point, 3 runs (cell with vacuum): from 31 s (24 atoms, 196 k-points) to 43 s (30 atoms, 98 k-points) on 16 vCPUs (Intel Xeon), summing to 1.9 min.", "r²SCAN single point, 3 runs (6 atoms): from 25 s (2,940 k-points) to 86 s (2,744 k-points) on 4 vCPUs, summing to 2.9 min.", "Together these used 3.2 vCPU-hours.", "These runs were for 3 cuts of its faces together."]}}